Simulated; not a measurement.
{"formula": "AcPaMo2O8", "space_group": "I-4", "property": "refractive index and optical absorption", "method": {"name": "r²SCAN+U by independent particles, moved to HSE06's gap, without excitons, local fields, phonons or spin–orbit coupling", "program": "dft", "known_error": "We have no test on magnets, and in our tests on 54 other crystals with direct gaps over 1.2 eV, it missed the refractive index measured below the gap by 3% on average."}, "notes": ["In a magnet one shift for all transitions is crude, and those within an ion's own shell, which colour many such crystals, are missing. With Pa, spin–orbit coupling could lower the edge by anything from almost nothing to about 1.2 eV, and no value from this spectrum is corrected for that. If p, d or f levels of Pa form a band edge, spin–orbit coupling mixes them, which can brighten a weak or forbidden transition, though not one that parity forbids. r²SCAN+U misplaces the f levels of Pa, so the transitions from or to them are unreliable.", "Spin–orbit coupling, which is left out, may change the gap and this spectrum.", "The onsets share the error of HSE06's gap. In our one test on a magnet of a 4d or 5d metal HSE06's gap was about 2 eV wider than the measured one, and in 44 magnetic insulators of 3d metals it missed by 0.7 eV on average.", "Coordinates of k are in the reciprocal axes of the conventional cell.", "The remaining notes are on the crystal's structure and ground state.", "Few compounds of Pa have been made, so a missing competing phase is likelier than usual.", "The gap in r²SCAN+U may be too narrow, but a U on Mo or W can also open a gap in a crystal that is really a metal.", "r²SCAN+U can choose the wrong magnetic order, or give one to a crystal that really has none."], "caution": "Some of these results are doubtful; see the notes after them.", "structure": {"cell": {"a": 5.342, "c": 11.285}, "sites": [["Ac", "2a", 0, 0, 0], ["Pa", "2c", 0, 0.5, 0.25], ["Mo", "2b", 0, 0, 0.5], ["Mo", "2d", 0, 0.5, 0.75], ["O", "8g", 0.1663, 0.2499, 0.4004], ["O", "8g", 0.2014, 0.7455, 0.8348]], "relaxed_in": "r²SCAN+U (U = 2.7 eV on Mo)", "starting_structure": "a calculated one from the Alexandria database"}, "values": {"refractive_index_at_long_wavelengths": 2.43, "electronic_permittivity": 5.91, "refractive_index_at_589_nm": 3.09, "refractive_index_at_589_nm_by_polarisation": {"across c": 3.2, "along c": 2.88}, "birefringence_at_long_wavelengths": 0.04, "birefringence_at_589_nm": 0.319, "abbe_number": null, "onset_of_direct_absorption_at_1_per_μm_eV": 2.04, "onset_above_band_gap_eV": 0.13, "onset_of_direct_absorption_at_10_per_μm_eV": 2.11, "direct_absorption_at_589_nm_per_μm": 9.6, "efficiency_of_an_ideal_solar_cell_0.5_μm_thick_by_direct_absorption_percent": 20.1}, "ground_state": {"method": "r²SCAN+U", "program": "dft", "energy_above_hull_meV_per_atom": 167, "magnetic_order": "ferromagnetic"}, "notes_on_the_results": {"notes": ["Every transition is moved up by 0.46 eV, which makes the least direct gap 2.04 eV, as in HSE06. The band gap in HSE06 is 1.91 eV, and without phonons nothing is absorbed between the two.", "The transition across r²SCAN+U's least direct gap, at a point near k = (0.41, 0.11, 0.06), is weak: its Kane energy 2|p|²/m is 0.16 eV, as a mean over polarisations (0.24 across c and 0.00 along c). No transition at that point up to 3.0 eV higher has a mean Kane energy of 1 eV. But absorption is strong just above that gap, so the transition across the least direct gap doesn't describe the edge.", "The polarisations' onsets lie close together: their spread, from where one reaches 1 per μm to where all do, is 0.05 eV.", "Up to 9 eV, the mean ε₂, smoothed by 0.1 eV, has peaks of 3.8 at 2.5 eV, 3.6 at 4.7 eV, 5.8 at 6.5 eV and 5.9 at 7.8 eV.", "Light of 589 nm lies above the direct gap, so the index there is the real part of a complex one, which we haven't tested and which can change fast with the wavelength. The mean index doesn't rise from 656 nm to 486, where it is 2.76 and 2.38, so it has no Abbe number.", "Sunlight (AM1.5G) offers 16.7 mA/cm² above the band gap of 1.91 eV, of which a film 500 nm thick on a mirror, with no reflection at its front, absorbs 13.6 by direct transitions. With only the radiative loss of a perfect absorber with that gap, a film's efficiency would be 20.1%.", "HSE06 can hold up moments and open a false gap in a compound of a 4d or 5d metal that is really a metal, as many ruthenates and molybdates are."]}, "run_times": {"this_property": ["HSE06 single point with band energies, 2 runs (12 atoms, 4×4×4 k-mesh, bands at 2 k-points, spin-polarised): 5.5 to 12 min each on 16 vCPUs.", "PBEsol+U single point, 2 runs (12 atoms, 16 k-points, spin-polarised): 13 s each on 4 vCPUs (Intel Xeon).", "PBEsol+U search for the lowest filling of the orbitals (12 atoms, 16 k-points, spin-polarised, light settings): 35 s on 4 vCPUs (Intel Xeon).", "r²SCAN+U single point with independent-particle optics, 2 runs (12 atoms, 256 k-points, spin-polarised): 3.3 min (1 k-point for the optics, 52 empty bands) and 25 min (70 empty bands, k·p interpolation between the k-points) on 4 vCPUs (Intel Xeon).", "Together these used 6.5 vCPU-hours."]}}